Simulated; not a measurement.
{"material": "amorphous SiO₂/largely crystalline HfO₂ with an oxide layer of 50% Ca and 50% Pr", "family": "dipole layers between amorphous silica and largely crystalline hafnia", "design": {"dopant": "Pr", "codopant": "Ca", "share": 50}, "added_cations_1e14_per_cm2": {"Ca": 3.63, "Pr": 3.63}, "method": "Learned potentials made this structure. NEP89 quenched the two films, and PET-MAD relaxed them, and then, with every mass set to 25 u, melted the middle of the stack at 5000 K, held it at 3200 K for 4.5 ps, cooled it to 1400 K in 9 ps and then to 100 K, and relaxed it. r²SCAN in our DFT code at 500 eV (PAW, Γ point, dipole correction) then relaxed it for up to 12 steps, towards 0.12 eV/Å. Atoms tagged 0 stayed where the potentials put them, and those tagged 2 moved as one body. The undoped stacks' and crystalline oxides' values were calculated beforehand in our DFT code, with the same PAW files. A threshold shift is the vacuum step of a blank, which is the same stack with a layer of HfO₂, less this stack's. The learned potential is poor for open 4f shells, so it melted La in place of Pr, and only the DFT relaxation tells the two apart. There Pr is trivalent, with its 4f electrons held in the core, so their levels are left out of the gap.", "check_against_measurements": "This method missed its check: for six elements, differences between mean shifts were 0.32 V off, where 0.25 was allowed and predicting no change gives 0.44. That supports a large change's direction, and not its size. The other quantities are unchecked. No measured shift was compared for Ca. No measured shift was compared for Pr.", "limits": "There is no silicon channel, gate metal or fixed charge, and the layer was put at the interface by hand. The potentials have no explicit long-range electrostatics. PET-MAD's energies favour large dipoles more than r²SCAN's do, so it probably exaggerates differences between layers. The slab's free faces can set its gap. The melt's height is fixed by an assumed volume for each oxide, which the added thickness mostly repeats.", "note": "This is one small glass. Its step scatters from glass to glass by 0.6 to 1.2 V, depending on the layer, so only the mean of many is a prediction. A state's shares are as our DFT code divides it among the atoms, and another division would give other shares.", "caution": "Some of these results are doubtful; see the notes after them.", "zero_of_the_shifts": "The blank only adds HfO₂ to HfO₂, which should shift nothing, yet its vacuum step lies 0.26 ± 0.05 V from that of the stack with no layer, for an unknown cause. So the zero of these shifts is unsure by about that much, and those from the blank were mostly more negative than the measured ones.", "threshold_shift_of_all_cells_V": {"mean": -0.807, "standard_error": 0.086, "cells": 125, "mean_from_the_stack_with_no_layer": -0.549}, "r2SCAN": {"vacuum_step_hafnia_less_silica_eV": -0.152, "slab_gap_eV": 4.237, "highest_filled_state_shares": {"O": 0.94, "Si": 0.0, "Hf": 0.04, "Ca": 0.0, "Pr": 0.01}, "lowest_empty_state_shares": {"O": 0.63, "Si": 0.14, "Hf": 0.1, "Ca": 0.03, "Pr": 0.1}, "threshold_shift_V": -0.798, "largest_force_left_eV_per_angstrom": 0.094, "dopants": {"Ca": {"effective_coordination_number": 5.35, "oxygen_bond_angstrom": 2.368, "share_of_its_oxygens_on_Si": 0.65, "share_of_its_oxygens_on_Hf": 0.5}, "Pr": {"effective_coordination_number": 5.91, "oxygen_bond_angstrom": 2.46, "share_of_its_oxygens_on_Si": 0.48, "share_of_its_oxygens_on_Hf": 0.7}}, "Si_O_Si_bridges": 41, "oxygens_on_one_Si": 15, "O_O_bonds": 0}, "structure_from_the_learned_potentials": {"cell_angstrom": [10.5, 10.5, 29.0], "elements": "O O O O Si O O Si O O O Si O O Si O O Si O O O O O O O O O O Si O Si O Si O O Si O Si O O O O Si O Si O O Si O O Si Si Si O O Si O O O O O Si Si O Si Si O Si Si Si O O O O O O O O O O Hf Hf Hf Hf Hf O Hf O O Hf Hf O O O O O O O O Hf O O O Hf Hf O Hf O O Hf Hf O Hf O O Hf O O O O O O Hf O O Hf Hf Hf O O Hf Hf Hf O Hf O O O O O O O O O O Ca O O Ca Pr O Pr O Ca Pr O Ca O O O Pr O", "tags": "010000101011000010001100101101100111011101101010101010001111111000110110212121212221211122121222221122121221111222212111122112112111222211111221111111111111111111", "positions_angstrom": [[1.927, 1.31, 7.708], [0.654, 10.195, 17.698], [3.949, 4.829, 5.936], [0.362, 1.265, 5.587], [1.901, 1.433, 6.075], [4.692, 8.739, 5.452], [3.735, 8.37, 12.428], [2.369, 4.428, 6.066], [9.646, 1.105, 11.455], [0.579, 6.617, 7.51], [0.319, 9.347, 12.098], [4.561, 5.698, 16.307], [9.398, 4.539, 7.287], [5.057, 4.369, 8.137], [8.849, 8.543, 6.132], [2.846, 0.21, 5.56], [0.461, 7.71, 16.244], [0.757, 1.27, 8.824], [10.086, 7.746, 5.411], [2.122, 8.178, 5.931], [7.62, 0.281, 13.954], [7.808, 5.588, 12.232], [7.41, 8.107, 5.499], [7.438, 3.297, 8.513], [5.096, 2.557, 9.9], [5.612, 6.641, 6.746], [4.677, 8.305, 9.955], [2.122, 6.598, 10.95], [5.364, 5.053, 6.706], [9.538, 3.659, 11.759], [1.884, 3.3, 13.885], [6.166, 9.104, 7.57], [8.04, 3.655, 7.036], [10.303, 6.126, 12.07], [0.176, 5.114, 9.626], [8.944, 8.072, 9.34], [9.86, 1.13, 8.019], [10.099, 10.146, 10.916], [3.363, 2.66, 13.927], [0.73, 2.458, 9.941], [2.357, 2.89, 5.513], [8.812, 9.492, 10.131], [6.984, 6.097, 10.97], [6.804, 4.389, 6.225], [0.044, 2.455, 11.45], [1.598, 4.3, 7.522], [6.22, 9.3, 12.238], [5.981, 8.136, 6.263], [6.038, 1.261, 11.85], [1.528, 5.65, 5.312], [4.991, 1.085, 10.586], [9.491, 1.085, 6.432], [6.012, 3.675, 9.228], [8.904, 10.156, 5.98], [3.611, 9.394, 7.758], [0.962, 7.053, 5.993], [5.719, 6.838, 11.701], [10.42, 7.612, 9.87], [7.787, 7.046, 9.912], [0.79, 10.396, 9.741], [6.335, 4.806, 10.316], [6.252, 0.236, 13.112], [5.101, 8.352, 11.591], [8.875, 8.168, 7.706], [4.966, 9.235, 8.649], [0.256, 5.11, 8.025], [1.138, 3.063, 15.309], [9.267, 5.008, 12.615], [3.306, 9.262, 6.159], [0.59, 6.322, 10.666], [5.466, 0.109, 9.363], [8.444, 2.309, 6.212], [2.523, 6.535, 23.626], [2.487, 0.202, 20.027], [2.519, 1.286, 23.629], [0.738, 3.038, 19.392], [6.02, 8.975, 23.685], [9.441, 5.435, 19.917], [4.268, 1.325, 21.675], [6.129, 5.792, 16.927], [9.521, 5.164, 22.155], [4.271, 2.578, 23.259], [0.772, 7.827, 23.257], [8.257, 1.228, 15.9], [7.77, 7.828, 23.256], [3.995, 6.645, 17.639], [7.51, 6.596, 19.586], [7.167, 2.874, 15.436], [7.77, 1.328, 21.674], [0.771, 2.577, 23.257], [9.598, 3.896, 18.417], [2.521, 8.976, 23.688], [5.064, 0.409, 14.198], [0.772, 4.049, 21.869], [0.767, 1.327, 21.673], [2.521, 3.727, 23.686], [9.52, 6.532, 23.627], [7.768, 6.578, 21.672], [2.534, 7.787, 19.388], [0.957, 1.208, 16.156], [6.019, 6.534, 23.627], [9.521, 3.723, 23.68], [1.846, 4.904, 13.711], [2.523, 10.414, 22.16], [7.435, 5.128, 15.439], [6.02, 1.285, 23.629], [6.021, 5.164, 22.156], [3.569, 4.376, 16.703], [4.299, 2.727, 18.814], [4.334, 6.824, 19.585], [4.258, 0.821, 19.248], [7.77, 9.301, 21.869], [6.021, 10.414, 22.159], [9.521, 8.972, 23.68], [6.021, 3.726, 23.683], [7.719, 1.226, 19.398], [4.269, 6.575, 21.67], [9.692, 2.01, 17.322], [5.275, 4.811, 14.881], [7.071, 0.904, 17.531], [6.029, 0.312, 20.048], [4.27, 4.049, 21.869], [4.27, 7.826, 23.257], [2.254, 10.466, 15.355], [9.456, 0.306, 19.902], [7.771, 2.578, 23.257], [0.795, 1.036, 19.349], [9.782, 8.64, 17.48], [4.271, 9.299, 21.87], [8.127, 7.494, 17.908], [2.585, 3.769, 18.426], [0.952, 6.538, 19.566], [9.522, 10.414, 22.157], [0.775, 9.3, 21.87], [2.521, 5.164, 22.156], [7.77, 4.05, 21.868], [8.473, 9.583, 16.251], [3.964, 6.934, 15.281], [5.969, 5.417, 20.001], [7.527, 7.072, 15.014], [2.71, 5.182, 19.984], [9.521, 1.282, 23.629], [0.77, 6.575, 21.672], [8.014, 3.122, 19.277], [4.317, 10.175, 17.652], [2.996, 0.388, 13.265], [8.877, 4.876, 16.847], [0.953, 5.188, 17.966], [9.35, 9.266, 14.05], [3.77, 5.991, 13.189], [5.989, 7.924, 19.406], [6.483, 8.33, 16.599], [1.188, 2.453, 12.616], [2.286, 8.839, 10.646], [4.883, 2.429, 15.709], [9.989, 0.754, 14.925], [0.403, 5.413, 15.68], [10.253, 8.022, 19.304], [3.584, 0.492, 11.086], [9.227, 4.846, 14.195], [2.685, 8.708, 16.908], [2.134, 1.839, 17.779]]}, "structure_after_r2SCAN": {"cell_angstrom": [10.5, 10.5, 29.0], "elements": "O O O O Si O O Si O O O Si O O Si O O Si O O O O O O O O O O Si O Si O Si O O Si O Si O O O O Si O Si O O Si O O Si Si Si O O Si O O O O O Si Si O Si Si O Si Si Si O O O O O O O O O O Hf Hf Hf Hf Hf O Hf O O Hf Hf O O O O O O O O Hf O O O Hf Hf O Hf O O Hf Hf O Hf O O Hf O O O O O O Hf O O Hf Hf Hf O O Hf Hf Hf O Hf O O O O O O O O O O Ca O O Ca Pr O Pr O Ca Pr O Ca O O O Pr O", "tags": "010000101011000010001100101101100111011101101010101010001111111000110110212121212221211122121222221122121221111222212111122112112111222211111221111111111111111111", "positions_angstrom": [[1.927, 1.31, 7.708], [0.575, 9.908, 17.388], [3.949, 4.829, 5.936], [0.362, 1.265, 5.587], [1.901, 1.433, 6.075], [4.692, 8.739, 5.452], [3.726, 8.332, 12.349], [2.369, 4.428, 6.066], [9.615, 1.079, 11.357], [0.579, 6.617, 7.51], [0.272, 9.248, 12.007], [4.488, 5.529, 16.006], [9.398, 4.539, 7.287], [5.057, 4.369, 8.137], [8.849, 8.543, 6.132], [2.846, 0.21, 5.56], [0.214, 7.545, 15.826], [0.757, 1.27, 8.824], [10.086, 7.746, 5.411], [2.122, 8.178, 5.931], [7.744, 0.176, 13.636], [7.867, 5.613, 12.118], [7.41, 8.107, 5.499], [7.438, 3.297, 8.513], [5.038, 2.523, 9.835], [5.612, 6.641, 6.746], [4.659, 8.248, 9.89], [2.129, 6.575, 10.878], [5.364, 5.053, 6.706], [9.542, 3.62, 11.635], [1.916, 3.087, 13.846], [6.166, 9.104, 7.57], [8.04, 3.655, 7.036], [10.365, 6.071, 12.076], [0.177, 5.084, 9.618], [8.9, 8.039, 9.327], [9.86, 1.13, 8.019], [10.058, 10.107, 10.877], [3.344, 2.363, 13.947], [0.771, 2.453, 9.919], [2.357, 2.89, 5.513], [8.76, 9.454, 10.104], [6.957, 6.057, 10.905], [6.804, 4.389, 6.225], [0.048, 2.396, 11.404], [1.598, 4.3, 7.522], [6.215, 9.261, 12.062], [5.981, 8.136, 6.263], [5.93, 1.247, 11.822], [1.528, 5.65, 5.312], [4.929, 1.06, 10.538], [9.491, 1.085, 6.432], [5.996, 3.634, 9.214], [8.904, 10.156, 5.98], [3.611, 9.394, 7.758], [0.962, 7.053, 5.993], [5.686, 6.776, 11.634], [10.36, 7.55, 9.859], [7.709, 7.009, 9.816], [0.755, 10.366, 9.695], [6.311, 4.726, 10.338], [6.296, 0.155, 12.987], [5.084, 8.291, 11.512], [8.875, 8.168, 7.706], [4.966, 9.235, 8.649], [0.256, 5.11, 8.025], [1.073, 2.842, 15.216], [9.281, 4.945, 12.505], [3.306, 9.262, 6.159], [0.59, 6.296, 10.643], [5.489, 0.089, 9.355], [8.444, 2.309, 6.212], [2.366, 6.167, 23.235], [2.352, -0.149, 19.662], [2.362, 0.918, 23.238], [0.66, 2.744, 19.03], [5.863, 8.607, 23.293], [9.327, 5.116, 19.558], [4.11, 0.957, 21.283], [6.042, 5.625, 16.716], [9.364, 4.796, 21.763], [4.114, 2.211, 22.867], [0.615, 7.459, 22.865], [8.212, 1.045, 15.574], [7.612, 7.46, 22.865], [3.856, 6.439, 17.306], [7.373, 6.141, 19.149], [7.2, 2.777, 15.142], [7.613, 0.96, 21.282], [0.614, 2.209, 22.866], [9.508, 3.587, 18.067], [2.364, 8.608, 23.297], [5.217, 0.229, 14.187], [0.615, 3.681, 21.477], [0.61, 0.959, 21.281], [2.364, 3.359, 23.295], [9.362, 6.164, 23.235], [7.611, 6.21, 21.28], [2.413, 7.454, 19.086], [0.934, 0.88, 15.884], [5.862, 6.166, 23.235], [9.364, 3.355, 23.288], [1.898, 4.684, 13.617], [2.366, 10.046, 21.768], [7.364, 5.056, 15.188], [5.863, 0.918, 23.238], [5.863, 4.796, 21.764], [3.53, 4.184, 16.399], [4.302, 2.374, 18.243], [4.219, 6.509, 19.251], [4.098, 0.489, 18.837], [7.613, 8.933, 21.477], [5.864, 10.046, 21.767], [9.364, 8.604, 23.288], [5.864, 3.358, 23.292], [7.554, 0.956, 19.014], [4.111, 6.208, 21.278], [9.605, 1.736, 17.018], [5.233, 4.73, 14.608], [6.818, 0.854, 17.118], [5.878, -0.007, 19.635], [4.113, 3.681, 21.478], [4.113, 7.458, 22.865], [2.216, 10.13, 15.114], [9.278, -0.025, 19.465], [7.614, 2.211, 22.866], [0.662, 0.736, 19.041], [9.62, 8.43, 17.188], [4.114, 8.931, 21.478], [8.001, 7.328, 17.676], [2.494, 3.455, 18.039], [0.839, 6.208, 19.215], [9.365, 10.046, 21.765], [0.617, 8.932, 21.479], [2.364, 4.796, 21.765], [7.613, 3.682, 21.476], [8.253, 9.457, 16.087], [3.884, 6.821, 15.02], [5.778, 5.047, 19.616], [7.441, 6.986, 14.771], [2.612, 4.81, 19.594], [9.364, 0.914, 23.238], [0.613, 6.207, 21.281], [7.922, 2.841, 18.946], [4.266, 9.698, 17.359], [3.16, 0.191, 13.228], [8.736, 4.762, 16.672], [0.881, 4.882, 17.604], [9.236, 8.851, 13.94], [3.692, 5.905, 12.961], [5.881, 7.561, 19.057], [6.252, 8.225, 16.508], [1.177, 2.325, 12.557], [2.248, 8.848, 10.603], [5.008, 2.292, 15.701], [9.967, 0.384, 14.723], [0.356, 5.246, 15.44], [10.228, 7.718, 18.914], [3.52, 0.428, 10.969], [9.185, 4.706, 14.061], [2.506, 8.348, 16.636], [2.107, 1.459, 17.552]]}, "notes_on_the_results": {"known_limit": "Where our DFT code holds a lanthanide's 4f shell in the core, it uses pslibrary's PAW files with an added f projector. That projector was set by agreement with VASP, so a repeat in VASP isn't wholly independent. "}, "run_times": ["melt and quench of 2 cells with the learned potential PET-MAD, 64 runs (162 atoms): 2,072 to 5,404 s each on 4 vCPUs (AMD EPYC, Intel Xeon).", "r²SCAN relaxation in our DFT code, 126 runs (162 atoms): 146 to 1,388 s each on 16 vCPUs (AMD EPYC, Intel Xeon).", "HSE06 single point in our DFT code, 4 runs (162 atoms): 453 to 1,267 s each on 16 vCPUs (AMD EPYC, Intel Xeon)."]}